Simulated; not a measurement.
{"formula": "ZrTiCo2Sb2", "space_group": "Pm", "property": "effective masses", "method": {"name": "r²SCAN without spin–orbit coupling or phonons, as the bare bands' conductivity masses, averaged over each edge's carriers at 300 K", "program": "The DFT code and BoltzTraP2 26.3.1", "known_error": "We have no test on the edges of a gap that may lie between d levels, whose masses depend strongly on the functional."}, "notes": ["A carrier's mass is the harmonic mean over directions.", "The distance to the next band is the least at one k-point, among the states within 0.1 eV of the edge.", "Coordinates of k are in the reciprocal axes of the conventional cell.", "The remaining notes are on the crystal's structure and ground state.", "r²SCAN puts the magnetic metals Cr, Fe and Co too low in energy beside many of their compounds, so one that has been made can seem unstable, most of all where that element is among its competing phases."], "caution": "Some of these results are doubtful; see the notes after them.", "values": {"electron_mass_mₑ": 1.8, "electron_masses_by_direction_mₑ": {"along b": 1.7, "at 5° from a": 1.7, "at 5° from the normal to the ab plane": 1.8}, "electron_density_of_states_mass_mₑ": 3.9, "effective_density_of_conduction_states_at_300_K_per_cm3": 1.9e+20, "conduction_bottom_at": "Γ", "distance_to_the_next_conduction_band_eV": 0.0, "hole_mass_mₑ": 1.5, "hole_masses_by_direction_mₑ": {"at 3° from a": 1.4, "along b": 1.5, "at 3° from the normal to the ab plane": 1.9}, "hole_density_of_states_mass_mₑ": 2.9, "effective_density_of_valence_states_at_300_K_per_cm3": 1.2e+20, "valence_top_at": "zone-boundary point k = (0, 0.5, 0)", "distance_to_the_next_valence_band_eV": 0.0}, "structure": {"cell": {"a": 8.437, "b": 4.217, "c": 12.649, "beta": 109.44}, "sites": [["Zr", "1a", 0, 0, 0], ["Zr", "1a", 0.2504, 0, 0.5011], ["Zr", "1a", 0.501, 0, 0.0018], ["Zr", "1b", 0.3755, 0.5, 0.2513], ["Ti", "1a", 0.7531, 0, 0.5036], ["Ti", "1b", 0.1244, 0.5, 0.75], ["Ti", "1b", 0.6268, 0.5, 0.7515], ["Ti", "1b", 0.8774, 0.5, 0.2538], ["Co", "1a", 0.06, 0, 0.6284], ["Co", "1a", 0.3136, 0, 0.1259], ["Co", "1a", 0.569, 0, 0.628], ["Co", "1a", 0.8143, 0, 0.1306], ["Co", "1b", 0.1811, 0.5, 0.3751], ["Co", "1b", 0.4369, 0.5, 0.8709], ["Co", "1b", 0.695, 0.5, 0.3806], ["Co", "1b", 0.9343, 0.5, 0.8706], ["Sb", "1a", 0.12, 0, 0.2513], ["Sb", "1a", 0.3756, 0, 0.75], ["Sb", "1a", 0.6344, 0, 0.2569], ["Sb", "1a", 0.8742, 0, 0.7485], ["Sb", "1b", 0.2483, 0.5, 0.9961], ["Sb", "1b", 0.5089, 0.5, 0.505], ["Sb", "1b", 0.7507, 0.5, 0.0016], ["Sb", "1b", 0.9969, 0.5, 0.5039]], "relaxed_in": "r²SCAN", "starting_structure": "a calculated one from the Open Quantum Materials Database"}, "ground_state": {"method": "r²SCAN", "program": "dft", "energy_above_hull_meV_per_atom": 14, "magnetic_order": "none"}, "notes_on_the_results": {"notes": ["HSE06 puts the valence top at Γ, so the holes' masses may differ from these.", "The remaining notes are on the crystal's structure and ground state.", "Without spin–orbit coupling, a narrow gap in r²SCAN of a compound of Sb, Te, Hg or Tl can be too wide as well as too narrow."]}, "run_times": {"this_property": ["r²SCAN single point with band energies, 6 runs (24 atoms, 24 k-points): from 28 s (bands at 42 k-points) to 3.2 min (bands at 320 k-points) on 16 vCPUs (AMD EPYC), summing to 12 min.", "BoltzTraP2, band interpolation and Boltzmann transport (24 atoms, 17 bands, 805 irreducible k-points): 34 s on 4 vCPUs (AMD EPYC).", "Together these used 3.1 vCPU-hours."]}}